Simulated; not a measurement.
{"series": "P in place of the X (X is the site's own atom), at the dangling bond that H109 leaves in a stack of SiO₂ on relaxed Si₀.₇₅Ge₀.₂₅(001), and in stacks of the same bonding, by the channel's share of Ge", "what_changes": "the channel's share of Ge", "about": "These values are gathered from the members' own records, and the series may have further members that aren't given here. A pair of members is compared in the methods that have both. The methods disagree on it if two put it in opposite orders, each by more than any stated margin, and it's otherwise too close to tell if one is within that margin. Signs are counted likewise. A percentage is null where the mean size is within the margin. Agreement between methods doesn't show that they're right.", "quantities": [{"quantity": "the energy that passivation takes up, in eV, with atoms exchanged with their elements and the Fermi level at mid-gap in the material that each member names", "methods_and_checks": [{"for": ["50%: a dangling bond on Ge, backed by two Si and one Ge, with Si₀.₅Ge₀.₅"], "about": "Plane-wave PAW DFT, with waves that fade out about a cutoff of 510 eV and end at 561, the one k-point (¼, ¼, ¼) and 0.01 eV of Gaussian smearing. The meta-GGA r²SCAN and the screened hybrid HSE06 each relaxed all the atoms, at a fixed lattice. The learned potential PET-MAD proposed the forms. Each defect is in its lowest held charge, and a group such as OH is whole unless a note says otherwise. A layer's band edges are calculated apart, in the same functional on a k-mesh, and lined up by the potential at its inner atoms. They are the bulk material's, and lack a thin layer's confinement, though a monolayer's are those of the lone sheet. A crystal's have r²SCAN's shift from spin–orbit coupling, which nothing else has, and a glass's lie in the tails of its bands. Against 10 measured activation energies of H₂'s reaction with dangling bonds and of the H's loss, with zero-point terms, HSE06 was 0.35 eV off on average (16% of their size). That missed our marks, but beat predicting no change between like cases. The others' mean misses were: HISS 0.36 eV (17%), r²SCAN 0.39 eV (18%). At the Si and Ge of a channel, its barriers counted from H₂ in the gas were on average 0.33 eV too low (21%), and its energies to free an H atom 0.48 eV too high (18%). Some of the measured barriers count from H₂ dissolved in the oxide, which could move that first error by 0.1 eV (6%) either way. Those are all in Si, SiGe, SiC or SiO₂, and no other material's, passivant's or step's energy was checked. r²SCAN's anharmonic X–H stretches were on average 2.6% from 12 measured ones, some of them on free surfaces. That failed our check, as it did no better between like cases than predicting no change. Against 10 measured levels of dangling bonds at Si and SiC under SiO₂, HSE06 was 0.58 eV off on average (28% of the gap). That failed our check, as it did no better between like cases than predicting no change. On Si its +1/0 levels were on average 0.31 eV too low (28%), and its 0/−1 levels 0.13 eV too high (12%). On SiC those of a C adatom over a second-layer C, which may not be the measured centre, were 2.01 eV too high (62%). Against 46 measured levels of main-group defects in bulk crystals, placed in the middle of such stacks' channels, HSE06 gave a value for 43, and was 0.13 eV off on average (7% of the gap). That missed our marks, but beat predicting no change between like cases. Against 24 measured levels of transition metals placed likewise, HSE06 was 0.18 eV off on average (13% of the gap). That passed our check. Against 9 measured levels in insulators, which are less surely assigned, HSE06 gave a value for 7, and was 0.54 eV off on average (8% of the insulator's calculated gap), mostly too low. That missed our marks, but beat predicting no change between like cases. Against 36 measured valence offsets at insulators, HSE06 was 0.73 eV off on average (36% of their size), mostly too low. That missed our marks, but beat predicting no change between like cases. HSE06's isotropic hyperfine couplings were a median of 22% from 9 measured ones. That missed our marks, but beat predicting no change between like cases. For SiO₂ on relaxed Si₀.₅Ge₀.₅(001), the HSE06 barrier for electrons from Si₀.₅Ge₀.₅ into amorphous SiO₂, as a mean over its interfaces, is 0.82 eV (27%) under one laboratory's measurement. "}, {"for": ["75%: a dangling bond on Ge, backed by two Ge and one Si, with Si₀.₂₅Ge₀.₇₅"], "about": "Plane-wave PAW DFT, with waves that fade out about a cutoff of 510 eV and end at 561, the one k-point (¼, ¼, ¼) and 0.01 eV of Gaussian smearing. The meta-GGA r²SCAN and the screened hybrid HSE06 each relaxed all the atoms, at a fixed lattice. The learned potential PET-MAD proposed the forms. Each defect is in its lowest held charge, and a group such as OH is whole unless a note says otherwise. A layer's band edges are calculated apart, in the same functional on a k-mesh, and lined up by the potential at its inner atoms. They are the bulk material's, and lack a thin layer's confinement, though a monolayer's are those of the lone sheet. A crystal's have r²SCAN's shift from spin–orbit coupling, which nothing else has, and a glass's lie in the tails of its bands. Against 10 measured activation energies of H₂'s reaction with dangling bonds and of the H's loss, with zero-point terms, HSE06 was 0.35 eV off on average (16% of their size). That missed our marks, but beat predicting no change between like cases. The others' mean misses were: HISS 0.36 eV (17%), r²SCAN 0.39 eV (18%). At the Si and Ge of a channel, its barriers counted from H₂ in the gas were on average 0.33 eV too low (21%), and its energies to free an H atom 0.48 eV too high (18%). Some of the measured barriers count from H₂ dissolved in the oxide, which could move that first error by 0.1 eV (6%) either way. Those are all in Si, SiGe, SiC or SiO₂, and no other material's, passivant's or step's energy was checked. r²SCAN's anharmonic X–H stretches were on average 2.6% from 12 measured ones, some of them on free surfaces. That failed our check, as it did no better between like cases than predicting no change. Against 10 measured levels of dangling bonds at Si and SiC under SiO₂, HSE06 was 0.58 eV off on average (28% of the gap). That failed our check, as it did no better between like cases than predicting no change. On Si its +1/0 levels were on average 0.31 eV too low (28%), and its 0/−1 levels 0.13 eV too high (12%). On SiC those of a C adatom over a second-layer C, which may not be the measured centre, were 2.01 eV too high (62%). Against 46 measured levels of main-group defects in bulk crystals, placed in the middle of such stacks' channels, HSE06 gave a value for 43, and was 0.13 eV off on average (7% of the gap). That missed our marks, but beat predicting no change between like cases. Against 24 measured levels of transition metals placed likewise, HSE06 was 0.18 eV off on average (13% of the gap). That passed our check. Against 9 measured levels in insulators, which are less surely assigned, HSE06 gave a value for 7, and was 0.54 eV off on average (8% of the insulator's calculated gap), mostly too low. That missed our marks, but beat predicting no change between like cases. Against 36 measured valence offsets at insulators, HSE06 was 0.73 eV off on average (36% of their size), mostly too low. That missed our marks, but beat predicting no change between like cases. HSE06's isotropic hyperfine couplings were a median of 22% from 9 measured ones. That missed our marks, but beat predicting no change between like cases. For SiO₂ on relaxed Si₀.₂₅Ge₀.₇₅(001), the HSE06 barrier for electrons from Si₀.₂₅Ge₀.₇₅ into amorphous SiO₂, as a mean over its interfaces, is 0.81 eV (26%) under one laboratory's measurement. On SiO₂ on relaxed Si₀.₂₅Ge₀.₇₅(001): The alloy's order has two planes of pure Ge and two of half Ge in turn, which a trend with depth will follow."}], "members": [{"member": "50%: a dangling bond on Ge, backed by two Si and one Ge, with Si₀.₅Ge₀.₅", "note": "At mid-gap HSE06 has the charge −1 when bare, and 0 with the passivant.", "HSE06": -1.1, "HISS": -1.29, "r²SCAN": -0.99}, {"member": "75%: a dangling bond on Ge, backed by two Ge and one Si, with Si₀.₂₅Ge₀.₇₅", "note": "At mid-gap HSE06 has the charge −1 when bare, and 0 with the passivant.", "HSE06": -0.91, "HISS": -1.07, "r²SCAN": -0.83}], "agreement": {"margin": 0.05, "all methods": {"on_each_member's_sign": {"agree": 2, "disagree": 0}, "on_each_pair's_order": {"agree": 1, "disagree": 0}}, "HISS against HSE06": {"on_each_member's_sign": {"agree": 2, "disagree": 0}, "on_each_pair's_order": {"agree": 1, "disagree": 0}, "mean_difference": -0.175, "mean_absolute_difference_as_percent_of_the_mean_size": 17.4, "mean_absolute_difference_in_changes_between_members_as_percent_of_their_mean_size": 15.8}, "r²SCAN against HSE06": {"on_each_member's_sign": {"agree": 2, "disagree": 0}, "on_each_pair's_order": {"agree": 1, "disagree": 0}, "mean_difference": 0.095, "mean_absolute_difference_as_percent_of_the_mean_size": 9.5, "mean_absolute_difference_in_changes_between_members_as_percent_of_their_mean_size": 15.8}}}]}